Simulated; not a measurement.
{"formula": "MgFe4(PO4)4", "space_group": "P-1", "property": "electric field gradients and quadrupole couplings", "method": {"name": "r²SCAN+U (U = 2.5 eV on Fe)", "program": "dft", "known_error": "In our tests on 74 crystals, none a known magnet or with a U, 83 quadrupole couplings lay typically 10% from the measured ones, but small ones can be far off, and in four salts with nearly degenerate d orbitals Fe's Mössbauer splittings were mostly 1.6 to 3 times too large."}, "notes": ["The gradients are for atoms at rest. Vzz is the tensor's principal value of largest size. A coupling is the size of eQVzz/h, for the isotope's tabulated quadrupole moment Q (Stone, IAEA, INDC(NDS)-0833, 2021). A site's number counts its element's sites in the structure's order.", "The gradients are those of the magnetic state, whose order, uneven filling of the orbitals or slight distortion can give a site a gradient or an asymmetry that the structure's symmetry forbids. Where it makes a site's atoms differ, the largest is given. An NQR line leaves out the hyperfine field of that order, which would split it.", "The remaining notes are on the crystal's structure and ground state.", "In our tests on oxides, the gap in r²SCAN with a U missed measured ones by 0.5 eV on average, and was about as often too wide as too narrow.", "r²SCAN+U can choose the wrong magnetic order, or give one to a crystal that really has none."], "caution": "Some of these results are doubtful; see the notes after them.", "values": {"sites": {"Mg": {"Vzz_1e21_V_per_m2": -1.54, "asymmetry": 0.87, "Vzz_axis": "at 19° to its shortest bond (to O)", "isotope": "25Mg", "quadrupole_coupling_size_MHz": 7.42, "highest_NQR_line_MHz": 2.0}, "Fe1": {"Vzz_1e21_V_per_m2": 6.12, "asymmetry": 0.71}, "Fe2": {"Vzz_1e21_V_per_m2": 14.9, "asymmetry": 0.21}, "P1": {"Vzz_1e21_V_per_m2": -2.31, "asymmetry": 0.87}, "P2": {"Vzz_1e21_V_per_m2": 2.58, "asymmetry": 0.21}, "O1": {"Vzz_1e21_V_per_m2": 9.44, "asymmetry": 0.28, "isotope": "17O", "quadrupole_coupling_size_MHz": 5.84, "highest_NQR_line_MHz": 1.73}, "O2": {"Vzz_1e21_V_per_m2": 8.89, "asymmetry": 0.7, "isotope": "17O", "quadrupole_coupling_size_MHz": 5.51, "highest_NQR_line_MHz": 1.53}, "O3": {"Vzz_1e21_V_per_m2": 8.77, "asymmetry": 0.72, "isotope": "17O", "quadrupole_coupling_size_MHz": 5.43, "highest_NQR_line_MHz": 1.5}, "O4": {"Vzz_1e21_V_per_m2": 8.72, "asymmetry": 0.28, "isotope": "17O", "quadrupole_coupling_size_MHz": 5.4, "highest_NQR_line_MHz": 1.6}, "O5": {"Vzz_1e21_V_per_m2": 6.99, "asymmetry": 0.46, "isotope": "17O", "quadrupole_coupling_size_MHz": 4.33, "highest_NQR_line_MHz": 1.25}, "O6": {"Vzz_1e21_V_per_m2": 9.32, "asymmetry": 0.42, "isotope": "17O", "quadrupole_coupling_size_MHz": 5.77, "highest_NQR_line_MHz": 1.68}, "O7": {"Vzz_1e21_V_per_m2": 7.5, "asymmetry": 0.94, "isotope": "17O", "quadrupole_coupling_size_MHz": 4.64, "highest_NQR_line_MHz": 1.24}, "O8": {"Vzz_1e21_V_per_m2": 8.95, "asymmetry": 0.43, "isotope": "17O", "quadrupole_coupling_size_MHz": 5.54, "highest_NQR_line_MHz": 1.61}}}, "structure": {"cell": {"a": 4.813, "b": 5.899, "c": 10.027, "alpha": 89.83, "beta": 92.9, "gamma": 90.48}, "sites": [["Mg", "1a", 0, 0, 0], ["Fe", "2i", 0.0336, 0.2556, 0.2912], ["Fe", "2i", 0.4772, 0.2542, 0.7634], ["P", "2i", 0.0885, 0.7538, 0.4086], ["P", "2i", 0.4084, 0.7525, 0.9023], ["O", "2i", 0.1869, 0.7522, 0.5561], ["O", "2i", 0.2159, 0.5459, 0.3348], ["O", "2i", 0.219, 0.9603, 0.3342], ["O", "2i", 0.2236, 0.2479, 0.605], ["O", "2i", 0.2419, 0.9593, 0.8381], ["O", "2i", 0.2765, 0.2283, 0.1098], ["O", "2i", 0.2718, 0.5558, 0.8231], ["O", "2i", 0.3201, 0.7577, 0.0475]], "relaxed_in": "r²SCAN+U (U = 2.5 eV on Fe)", "starting_structure": "a calculated one from the Materials Project"}, "ground_state": {"method": "r²SCAN+U", "program": "dft", "energy_above_hull_meV_per_atom": 45, "magnetic_order": "antiferromagnetic"}, "notes_on_the_results": {"notes": ["Where the asymmetry is near 1, Vzz's sign and axis say little.", "The remaining notes are on the crystal's structure and ground state.", "The electrons with a U may settle in several states, and this is the lowest that a search found in this cell."]}, "run_times": {"this_property": ["r²SCAN+U single point with electric field gradients (25 atoms, 144 k-points, spin-polarised): 1.7 min on 16 vCPUs (Intel Xeon)."]}}